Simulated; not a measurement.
{"formula": "PtIrO4", "space_group": "I4_1md", "property": "orbital make-up of the electronic states", "method": {"name": "r²SCAN, with Löwdin's projections of the states", "program": "our DFT code", "known_error": "In our tests on 61 crystals, our DFT code and VASP agreed within 0.05 eV on a centre and 1 point on a share nine times in ten, but another choice of orbitals often changes a share by 10 to 60% of itself, and typically moves a centre by 0.1 eV, or by 0.3 for an early metal's d and 0.7 for a metal's p."}, "notes": ["Our DFT code projects the states on free atoms' orbitals, made orthogonal by Löwdin's method, and our own script averages over energy, so counts and shares are approximate.", "A shell's centre is the mean energy of the middle 80% of its filled states, over all its element's atoms, and its marks are the means around their 10% and 90% points. Its count includes its share of the bonds, so a formally empty shell has one too.", "What a shell has below the lowest energy that is counted, as in the 2s bands of N, O and F, is left out, so its count can be short.", "Energies are from the valence-band top, and states are counted down to −12 eV. A shell may have gaps between its marks, so its centre is a mean and needn't be a level. Weight in a distant band can pull a mark far out, and the centre too.", "The shares of the highest filled and the lowest empty state are means over any states that are degenerate with them. Those within 0.3 eV can differ, since a flatter band nearby can outweigh that state.", "The rest of the states lies in shells that aren't named, such as most elements' outer s, or in no orbital, as between the atoms. Most metals' empty p shells aren't projected on, so their neighbours' counts and shares take in part of that weight.", "The remaining notes are on the crystal's structure and ground state.", "r²SCAN can choose the wrong magnetic order, or give one to a crystal that really has none."], "caution": "The crystal's structure or ground state is in some doubt; see the notes after the results.", "values": {"filled_shells": {"Pt 5d": {"electrons_per_atom": 7.6, "centre_eV": -4.91, "lower_mark_eV": -8.5, "upper_mark_eV": -1.7}, "Ir 5d": {"electrons_per_atom": 6.7, "centre_eV": -3.86, "lower_mark_eV": -8.4, "upper_mark_eV": -0.7}, "O 2p": {"electrons_per_atom": 4.9, "centre_eV": -5.39, "lower_mark_eV": -8.6, "upper_mark_eV": -1.6}}, "shares_within_0.3_eV_of_the_valence_band_top_percent": {"O 2p": 46, "Ir 5d": 41, "Pt 5d": 11, "the rest": 2}, "shares_within_0.3_eV_of_the_conduction_band_bottom_percent": {"Ir 5d": 46, "O 2p": 41, "Pt 5d": 10, "the rest": 4}, "shares_of_the_highest_filled_state_percent": {"O 2p": 48, "Ir 5d": 31, "Pt 5d": 19, "the rest": 2}, "shares_of_the_lowest_empty_state_percent": {"Pt 5d": 48, "Ir 5d": 23, "O 2p": 7, "the rest": 21}}, "structure": {"cell": {"a": 6.391, "c": 6.325}, "sites": [["Pt", "4a", 0, 0, 0], ["Ir", "4a", 0, 0, 0.4964], ["O", "8b", 0, 0.3052, 0.4996], ["O", "8b", 0, 0.3102, 0.9977]], "relaxed_in": "r²SCAN", "starting_structure": "a calculated one from the Alexandria database"}, "ground_state": {"method": "r²SCAN", "program": "our DFT code", "energy_above_hull_meV_per_atom": 23, "magnetic_order": "antiferromagnetic"}, "notes_on_the_results": {"notes": ["These states are calculated without spin–orbit coupling, which would split Ir 5d and Pt 5d, and could mix or swap the make-up of the band edges.", "The remaining notes are on the crystal's structure and ground state.", "In r²SCAN, a gap as narrow as this crystal's is often half the real one, or less.", "The moments vanish in a run with spin–orbit coupling, so the magnetic order that is given may exist only without it."]}, "run_times": {"this_property": ["Our DFT code, r²SCAN single point with density of states (24 atoms, 196 k-points, 847-point k-mesh for the density of states, spin-polarised): 7.5 min on 16 vCPUs (Intel Xeon)."]}}